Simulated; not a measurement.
{"material": "amorphous SiO₂/largely crystalline HfO₂ with an oxide layer of 75% Sm and 25% Ga", "family": "dipole layers between amorphous silica and largely crystalline hafnia", "design": {"dopant": "Sm", "codopant": "Ga", "share": 25}, "added_cations_1e14_per_cm2": {"Ga": 1.81, "Sm": 5.44}, "method": "Learned potentials made this structure. NEP89 quenched the two films, and PET-MAD relaxed them, and then, with every mass set to 25 u, melted the middle of the stack at 5000 K, held it at 3200 K for 4.5 ps, cooled it to 1400 K in 9 ps and then to 100 K, and relaxed it. r²SCAN in our DFT code at 500 eV (PAW, Γ point, dipole correction) then relaxed it for up to 12 steps, towards 0.12 eV/Å. Atoms tagged 0 stayed where the potentials put them, and those tagged 2 moved as one body. The undoped stacks' and crystalline oxides' values were calculated beforehand in our DFT code, with the same PAW files. A threshold shift is the vacuum step of a blank, which is the same stack with a layer of HfO₂, less this stack's. The learned potential is poor for open 4f shells, so it melted Y in place of Sm, and only the DFT relaxation tells the two apart. There Sm is trivalent, with its 4f electrons held in the core, so their levels are left out of the gap.", "check_against_measurements": "This method missed its check: for six elements, differences between mean shifts were 0.32 V off, where 0.25 was allowed and predicting no change gives 0.44. That supports a large change's direction, and not its size. The other quantities are unchecked. No measured shift was compared for Ga. No measured shift was compared for Sm.", "limits": "There is no silicon channel, gate metal or fixed charge, and the layer was put at the interface by hand. The potentials have no explicit long-range electrostatics. PET-MAD's energies favour large dipoles more than r²SCAN's do, so it probably exaggerates differences between layers. The slab's free faces can set its gap. The melt's height is fixed by an assumed volume for each oxide, which the added thickness mostly repeats.", "note": "This is one small glass. Its step scatters from glass to glass by 0.6 to 1.2 V, depending on the layer, so only the mean of many is a prediction. A state's shares are as our DFT code divides it among the atoms, and another division would give other shares.", "caution": "Some of these results are doubtful; see the notes after them.", "zero_of_the_shifts": "The blank only adds HfO₂ to HfO₂, which should shift nothing, yet its vacuum step lies 0.26 ± 0.05 V from that of the stack with no layer, for an unknown cause. So the zero of these shifts is unsure by about that much, and those from the blank were mostly more negative than the measured ones.", "threshold_shift_of_all_cells_V": {"mean": -0.354, "standard_error": 0.072, "cells": 126, "mean_from_the_stack_with_no_layer": -0.102}, "r2SCAN": {"vacuum_step_hafnia_less_silica_eV": -1.476, "slab_gap_eV": 4.312, "highest_filled_state_shares": {"O": 0.95, "Si": 0.0, "Hf": 0.05, "Sm": 0.0, "Ga": 0.0}, "lowest_empty_state_shares": {"O": 0.39, "Si": 0.0, "Hf": 0.6, "Sm": 0.01, "Ga": 0.0}, "threshold_shift_V": -0.117, "largest_force_left_eV_per_angstrom": 0.614, "dopants": {"Ga": {"effective_coordination_number": 3.94, "oxygen_bond_angstrom": 1.838, "share_of_its_oxygens_on_Si": 0.0, "share_of_its_oxygens_on_Hf": 0.88}, "Sm": {"effective_coordination_number": 6.05, "oxygen_bond_angstrom": 2.377, "share_of_its_oxygens_on_Si": 0.41, "share_of_its_oxygens_on_Hf": 0.76}}, "Si_O_Si_bridges": 41, "oxygens_on_one_Si": 14, "O_O_bonds": 0}, "structure_from_the_learned_potentials": {"cell_angstrom": [10.5, 10.5, 29.0], "elements": "O O O Si O Si O Si O O O Si Si O Si O Si O O Si O O O Si Si O O O Si Si O Si O Si O Si O Si O Si O O Si O Si O O O O Si O O O O O O O O O O Si O Si O Si O O O O O Si O O O O O Hf O Hf Hf Hf Hf O O O O Hf O O Hf O O Hf O O Hf O O Hf O O O Hf O O O O Hf O Hf Hf O O O Hf O Hf O Hf O Hf O O Hf O O O O O O O O O O Hf Hf O Hf O Hf O O Hf O Sm Sm O O O O Ga Sm Sm O O O Ga O O O O O Sm Sm", "tags": "00010110010111000001011011011100011010101001101101001010110000110101000111112111221121212222221222112111212122122211121211122221211211212212211211111111111111111111", "positions_angstrom": [[5.747, 2.725, 7.804], [1.735, 3.892, 5.836], [0.318, 4.396, 7.982], [6.382, 2.932, 9.303], [6.294, 5.914, 7.665], [4.669, 3.773, 11.888], [1.547, 3.719, 10.096], [0.259, 4.372, 6.355], [9.318, 0.576, 5.574], [8.813, 5.214, 12.886], [5.131, 6.697, 5.569], [0.85, 8.685, 12.286], [0.698, 4.941, 9.432], [8.707, 3.057, 11.612], [8.843, 1.992, 6.234], [10.344, 5.91, 5.952], [7.461, 5.685, 8.767], [9.013, 8.357, 6.214], [1.593, 8.544, 7.938], [6.605, 7.938, 10.838], [6.5, 4.325, 5.614], [5.793, 8.938, 9.83], [2.24, 9.392, 12.765], [5.953, 2.95, 6.216], [1.685, 7.966, 9.485], [5.518, 7.784, 12.088], [3.918, 0.04, 8.801], [9.846, 5.131, 10.344], [9.621, 4.392, 11.763], [4.332, 8.971, 9.124], [9.634, 3.344, 5.744], [9.035, 6.769, 6.416], [1.346, 0.962, 8.607], [1.636, 3.146, 11.623], [5.322, 3.236, 13.284], [6.416, 5.857, 6.035], [0.711, 8.569, 10.646], [2.049, 9.017, 6.456], [7.18, 1.667, 9.914], [10.226, 0.905, 8.637], [7.024, 6.552, 10.083], [4.352, 7.884, 7.908], [3.193, 3.701, 6.564], [1.481, 6.357, 9.379], [5.198, 6.461, 12.992], [0.735, 9.336, 5.598], [3.164, 8.351, 10.067], [4.053, 7.004, 14.0], [9.304, 1.963, 7.803], [6.815, 0.302, 15.314], [8.743, 6.346, 7.989], [9.842, 10.011, 7.911], [0.588, 4.143, 12.424], [4.4, 3.028, 5.651], [7.891, 8.525, 11.589], [3.531, 5.275, 7.045], [5.277, 3.304, 10.453], [3.131, 3.389, 12.102], [7.236, 1.981, 5.899], [2.794, 10.474, 6.563], [9.833, 9.723, 6.31], [7.792, 6.409, 5.461], [8.411, 1.556, 10.982], [6.21, 10.062, 16.608], [3.943, 6.858, 6.671], [9.698, 1.008, 10.16], [7.516, 4.09, 9.084], [10.288, 9.749, 12.991], [2.828, 7.73, 5.858], [3.059, 2.506, 7.686], [2.815, 0.906, 7.916], [6.369, 1.845, 15.173], [2.325, 8.022, 19.971], [2.336, 7.054, 17.774], [5.695, 4.324, 15.894], [8.559, 7.847, 14.669], [0.552, 5.454, 23.109], [0.861, 5.691, 15.442], [5.901, 3.793, 17.825], [2.02, 9.286, 17.246], [2.303, 8.118, 22.004], [7.551, 5.455, 23.109], [3.458, 0.967, 14.547], [2.772, 8.654, 15.591], [7.552, 6.707, 21.525], [7.067, 5.441, 18.056], [9.301, 8.118, 22.007], [8.906, 0.289, 18.455], [7.55, 3.983, 21.721], [5.798, 2.867, 22.011], [0.55, 9.233, 21.721], [9.3, 4.307, 23.536], [7.553, 0.202, 23.115], [7.549, 1.456, 21.533], [5.966, 0.231, 19.368], [0.551, 0.201, 23.115], [5.806, 9.555, 23.536], [2.301, 4.305, 23.539], [9.793, 6.331, 14.301], [0.232, 8.362, 17.781], [7.554, 9.236, 21.718], [5.69, 7.698, 19.794], [7.888, 6.52, 19.44], [0.931, 0.236, 16.472], [5.796, 1.499, 23.487], [9.322, 8.016, 19.898], [2.3, 6.747, 23.477], [0.731, 6.947, 19.312], [5.801, 6.75, 23.479], [4.05, 5.454, 23.107], [0.621, 3.704, 19.356], [4.048, 3.981, 21.719], [9.299, 9.553, 23.539], [9.303, 1.497, 23.487], [5.586, 9.102, 18.2], [9.666, 5.521, 19.266], [3.84, 6.604, 19.229], [2.299, 1.495, 23.49], [8.29, 9.493, 13.266], [5.799, 4.309, 23.533], [4.103, 1.479, 19.238], [5.789, 2.723, 19.775], [3.628, 10.102, 18.325], [2.299, 2.864, 22.014], [0.551, 6.706, 21.524], [4.052, 6.707, 21.524], [2.304, 9.552, 23.534], [1.852, 5.289, 19.534], [9.304, 6.748, 23.481], [4.467, 2.259, 17.381], [0.475, 3.331, 17.444], [0.551, 1.454, 21.532], [2.347, 2.527, 19.754], [0.126, 2.512, 14.896], [9.299, 2.866, 22.013], [4.391, 2.604, 15.201], [4.048, 1.456, 21.532], [5.804, 8.118, 22.005], [8.496, 5.202, 15.5], [4.053, 0.202, 23.114], [4.056, 9.234, 21.72], [9.325, 2.75, 19.91], [7.625, 1.545, 19.408], [0.551, 3.981, 21.722], [7.298, 3.921, 14.194], [6.975, 6.621, 16.066], [6.31, 9.831, 14.072], [4.857, 7.388, 17.285], [8.446, 0.256, 15.205], [7.59, 2.546, 17.702], [9.142, 9.043, 18.31], [4.04, 9.286, 13.895], [1.24, 0.784, 13.938], [0.498, 7.27, 12.976], [1.267, 1.66, 12.015], [7.629, 8.033, 17.923], [1.051, 3.862, 15.726], [4.781, 5.382, 11.889], [8.024, 0.717, 12.275], [6.408, 5.971, 13.923], [2.9, 3.947, 15.486], [4.431, 4.894, 18.635], [9.665, 1.562, 16.678], [3.06, 6.315, 15.856]]}, "structure_after_r2SCAN": {"cell_angstrom": [10.5, 10.5, 29.0], "elements": "O O O Si O Si O Si O O O Si Si O Si O Si O O Si O O O Si Si O O O Si Si O Si O Si O Si O Si O Si O O Si O Si O O O O Si O O O O O O O O O O Si O Si O Si O O O O O Si O O O O O Hf O Hf Hf Hf Hf O O O O Hf O O Hf O O Hf O O Hf O O Hf O O O Hf O O O O Hf O Hf Hf O O O Hf O Hf O Hf O Hf O O Hf O O O O O O O O O O Hf Hf O Hf O Hf O O Hf O Sm Sm O O O O Ga Sm Sm O O O Ga O O O O O Sm Sm", "tags": "00010110010111000001011011011100011010101001101101001010110000110101000111112111221121212222221222112111212122122211121211122221211211212212211211111111111111111111", "positions_angstrom": [[5.747, 2.725, 7.804], [1.735, 3.892, 5.836], [0.318, 4.396, 7.982], [6.396, 2.938, 9.284], [6.294, 5.914, 7.665], [4.679, 3.668, 11.83], [1.72, 3.693, 9.985], [0.259, 4.372, 6.355], [9.318, 0.576, 5.574], [9.104, 5.179, 12.88], [5.131, 6.697, 5.569], [0.872, 8.58, 12.199], [0.836, 4.92, 9.39], [8.78, 3.117, 11.567], [8.843, 1.992, 6.234], [10.344, 5.91, 5.952], [7.461, 5.685, 8.767], [9.013, 8.357, 6.214], [1.593, 8.544, 7.938], [6.584, 7.922, 10.787], [6.5, 4.325, 5.614], [5.785, 8.941, 9.803], [2.264, 9.32, 12.575], [5.953, 2.95, 6.216], [1.714, 7.922, 9.45], [5.484, 7.642, 11.996], [3.918, 0.04, 8.801], [10.02, 5.133, 10.331], [9.829, 4.364, 11.73], [4.323, 8.975, 9.109], [9.634, 3.344, 5.744], [9.035, 6.769, 6.416], [1.346, 0.962, 8.607], [1.739, 2.973, 11.452], [5.46, 3.086, 13.116], [6.416, 5.857, 6.035], [0.663, 8.431, 10.572], [2.049, 9.017, 6.456], [7.162, 1.692, 9.969], [10.226, 0.905, 8.637], [7.022, 6.524, 10.083], [4.352, 7.884, 7.908], [3.193, 3.701, 6.564], [1.653, 6.304, 9.293], [5.327, 6.292, 12.918], [0.735, 9.336, 5.598], [3.165, 8.357, 10.057], [4.626, 6.891, 14.278], [9.304, 1.963, 7.803], [6.777, 0.205, 15.163], [8.743, 6.346, 7.989], [9.842, 10.011, 7.911], [0.791, 4.0, 12.321], [4.4, 3.028, 5.651], [7.851, 8.576, 11.49], [3.531, 5.275, 7.045], [5.261, 3.406, 10.338], [3.247, 3.002, 11.993], [7.236, 1.981, 5.899], [2.794, 10.474, 6.563], [9.833, 9.723, 6.31], [7.792, 6.409, 5.461], [8.44, 1.597, 10.988], [6.029, 9.888, 16.33], [3.943, 6.858, 6.671], [9.672, 0.992, 10.14], [7.516, 4.09, 9.084], [10.309, 9.644, 12.886], [2.828, 7.73, 5.858], [3.059, 2.506, 7.686], [2.815, 0.906, 7.916], [6.376, 1.759, 15.093], [2.261, 7.994, 19.713], [2.159, 6.986, 17.569], [5.54, 4.328, 15.653], [8.482, 7.838, 14.515], [0.498, 5.407, 22.854], [0.876, 5.6, 15.346], [5.758, 3.776, 17.583], [1.997, 9.161, 17.014], [2.249, 8.072, 21.749], [7.497, 5.408, 22.854], [3.521, 0.833, 14.378], [2.677, 8.491, 15.368], [7.498, 6.66, 21.27], [6.854, 5.421, 17.903], [9.247, 8.071, 21.752], [8.695, 0.201, 18.305], [7.496, 3.936, 21.466], [5.744, 2.82, 21.756], [0.496, 9.186, 21.466], [9.246, 4.26, 23.281], [7.499, 0.156, 22.86], [7.495, 1.41, 21.278], [5.853, 0.256, 19.149], [0.497, 0.155, 22.86], [5.752, 9.508, 23.281], [2.247, 4.258, 23.284], [9.815, 6.357, 14.312], [0.127, 8.351, 17.517], [7.5, 9.189, 21.463], [5.677, 7.649, 19.609], [7.797, 6.496, 19.195], [0.951, 0.191, 16.27], [5.742, 1.452, 23.232], [9.252, 7.978, 19.644], [2.245, 6.7, 23.222], [0.63, 6.906, 19.055], [5.747, 6.703, 23.224], [3.996, 5.408, 22.852], [0.582, 3.691, 19.126], [3.994, 3.935, 21.464], [9.245, 9.507, 23.284], [9.249, 1.45, 23.232], [5.513, 9.075, 18.05], [9.589, 5.484, 18.99], [3.717, 6.563, 19.015], [2.244, 1.448, 23.235], [8.323, 9.473, 13.173], [5.744, 4.262, 23.278], [4.004, 1.423, 18.992], [5.676, 2.764, 19.527], [3.547, 10.079, 18.114], [2.245, 2.818, 21.759], [0.497, 6.659, 21.269], [3.997, 6.66, 21.269], [2.25, 9.506, 23.279], [1.795, 5.273, 19.358], [9.25, 6.701, 23.226], [4.394, 2.197, 17.141], [0.516, 3.291, 17.22], [0.497, 1.408, 21.277], [2.279, 2.506, 19.526], [-0.177, 2.522, 14.649], [9.245, 2.82, 21.758], [4.399, 2.495, 14.979], [3.994, 1.409, 21.277], [5.75, 8.072, 21.75], [8.492, 5.188, 15.413], [3.999, 0.155, 22.859], [4.002, 9.188, 21.466], [9.284, 2.695, 19.63], [7.512, 1.56, 19.172], [0.497, 3.935, 21.467], [7.58, 3.645, 13.98], [6.774, 6.56, 15.732], [6.349, 9.844, 13.827], [4.63, 7.447, 17.257], [8.405, 0.121, 15.151], [7.482, 2.567, 17.481], [9.028, 8.985, 18.041], [4.098, 9.16, 13.764], [1.25, 0.728, 13.802], [0.592, 7.192, 12.958], [1.216, 1.522, 11.754], [7.517, 7.98, 17.686], [0.926, 3.766, 15.442], [4.504, 5.269, 12.019], [8.124, 0.825, 12.339], [6.679, 5.68, 13.467], [2.756, 3.657, 15.123], [4.118, 4.933, 18.001], [9.622, 1.524, 16.598], [3.168, 5.968, 15.852]]}, "notes_on_the_results": {"known_limit": "Where our DFT code holds a lanthanide's 4f shell in the core, it uses pslibrary's PAW files with an added f projector. That projector was set by agreement with VASP, so a repeat in VASP isn't wholly independent. "}, "run_times": ["melt and quench of 2 cells with the learned potential PET-MAD, 64 runs (164 atoms): 3,313 to 5,301 s each on 4 vCPUs (AMD EPYC, Intel Xeon).", "r²SCAN relaxation in our DFT code, 128 runs (164 atoms): 157 to 1,051 s each on 16 vCPUs (AMD EPYC, Intel Xeon).", "HSE06 single point in our DFT code, 4 runs (164 atoms): 526 to 1,251 s each on 16 vCPUs (AMD EPYC, Intel Xeon)."]}